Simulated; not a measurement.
{"title": "A matched pair for the selective deposition of HfO₂: HfCl₄, with aniline as the inhibitor, on oxidised Ru and on SiO₂", "precursor": "HfCl₄ [hafnium tetrachloride]", "inhibitor": "aniline", "co-reactant": "H₂O [water]", "series": ["Selective deposition: HfCl₄ [hafnium tetrachloride], after aniline, on two surfaces. The first is each member in turn, and the second is amorphous SiO₂ with 4.1 OH per nm²", "Selective deposition: HfCl₄ [hafnium tetrachloride], after each inhibitor, on two surfaces. The first is a disordered RuO₂ layer on Ru(0001), with 3.8 OH per nm² (a model of ruthenium's native oxide), and the second is amorphous SiO₂ with 4.1 OH per nm²"], "method": "Plane-wave PAW DFT, on periodic slabs. Learned potentials quenched any glass and proposed the poses and paths, and r²SCAN+rVV10 refined the lowest, so it gives the structures, bond lengths and charges. The other functionals' energies are single points on those structures, with hybrids only where the slab has a gap. A lower pose or path may exist, and only a few sorts of first reaction were searched. On a layer those were up to three sorts at what is left of the surface, and one attack on the inhibitor.", "known_errors": "Such calculations failed our test of whether they predict a measured selectivity. A kinetic rule, which we fixed beforehand, turned their energies into a call of growth on one surface, on the other, or with no selectivity. It was right for 22 of 50 published cases (44%), where always saying “no selectivity” is right for 25. Of the 25 selective cases it got 6 and had 3 backwards, and it called 9 of the other 25 selective. Where all the functionals agreed it was right for 19 of 38. On 24 further cases it got 11, as does that same guess. This tests the slabs, the energies and that rule together, and says nothing of any one energy's accuracy. The simpler comparisons of rates that are given here weren't tested themselves, and neither they nor the methods' agreement should be read as a forecast of whether or where a film grows. Each surface is one small, ideal patch, which is taken to stay as it is. A rate is that of the most reactive site that was found, however scarce, so a face with few such sites can seem as reactive as one with many. Steps, grain boundaries, dirt, later reactions, the precursor's decomposition in the gas and the growth of nuclei are left out, so a ratio of first steps' rates isn't a film's selectivity. This method's transition states missed our check against measurements: r²SCAN+rVV10 put 18 of 19, mostly of small molecules on silicon and metals, lower against the gas than experiments do, and was off by 0.38 eV on average (76% of their mean size, or 3.7 decades in a rate at 250 °C), and rev-vdW-DF2 by 0.30 eV (59%). A second check judged r²SCAN+rVV10's mean errors by pass marks that we fixed beforehand. Its measurements are mostly of small molecules, and its desorptions mostly of weakly bound ones, near 200 K. The 55 free-energy barriers to desorption from metals were 22% off, mostly too high, which passes, but is no better than guessing one value for all (rev-vdW-DF2 was 30% off, mostly too low, and misses). Without Au and Ag r²SCAN+rVV10's error is 32%, which would miss. The 31 on bare oxides and graphite were 18% off, which passes (rev-vdW-DF2 was 29% off, and misses). The 20 prefactors of desorption were 1.5 decades off, mostly too high, which only just passes, but is no better than guessing one value for all. The 16 free-energy barriers to a first reaction on metals were 26% off, mostly too low, which misses (rev-vdW-DF2 was 26% off, mostly too low, and misses). The 14 free-energy barriers to a layer's decomposition on metals were 51% off, mostly too high, which misses, and is no better than guessing one value for all (rev-vdW-DF2 was 50% off, and misses). The worst was four times too high, in a perfect layer that left its fragments no free site, and 3 more layers gave no value. The 10 chances that a precursor reacts at a collision were 4.2 decades off, too high in 8, which misses, and is no better than guessing one value for all (rev-vdW-DF2 was 4.0 decades off, too high in 8, and misses). About half of those references are our estimates from the dose that saturates a face, whereas the calculation is for its best site. The 12 chances that H₂ or CH₄ reacts at a collision with a metal were 1.6 decades off, too high in 12, which passes (rev-vdW-DF2 was 1.0 decades off, too high in 10, and passes). The 43 full layers' densities were 27% off, which misses. On metals the outcome was right for 42 of 43 molecules that react on heating, and 18 of 27 that leave whole, which misses. Another 5 of its slowest cases hadn't ended. No rate was checked for a precursor of Mo, Ru or Hf, on a native oxide, or for any precursor on a layer. The SiO₂ slab isn't in its lowest form. The values here count from the slab as it was prepared, unless they say otherwise.", "definitions": "Energies are electronic ones, in eV, with no zero-point term. A binding energy, a top and a reaction energy count from the surface and the molecule apart, and are negative where they lie lower. A reaction's top is its highest saddle, or what stands in for one, and its products may lie higher still. Its barrier is that top above the whole molecule's bound state, as it's given. No barrier was searched between that state and the gas or a path's start, so the desorption barrier is taken as the binding's size. A reaction's values are those of the site where its path was followed, and its product may lie lower at another. A table of the fastest reaction's rates takes each method's own fastest at each temperature. But on a layer each reaction's way in from the gas was followed too, and gives the top where it's the harder step. A layer's loss counts from the intact layer, with any co-reactant apart. It's that of one of the better-held molecules, so a weaker one may go sooner, and the last ones later. A method that has no value for it is given r²SCAN+rVV10's in the fates. Those and the uptakes are a freshly dosed layer's, before any co-reactant. A star marks what is bound to the surface, and ·H a molecule or ligand that has taken up a hydrogen.", "rates": {"about": "Rates are by transition-state theory, from each named method's energies on r²SCAN+rVV10's structures, with a value for each temperature. The spread is the range of the methods' logarithms. rev-vdW-DF2 and optB88-vdW are close kin, so their agreement shows little. Gases are ideal, with their translation, rigid rotation, symmetry number and spin. Calculated vibrations are r²SCAN+rVV10's harmonic ones, of the whole molecule and of the surface's light atoms that it engages. A small imaginary one counts as real, and any under 50 cm⁻¹ is raised to that. Vibrations from the clean face are r²SCAN+rVV10's harmonic ones for the same sort of state without the inhibitor, so they leave out any entropy that crowding takes. Estimated vibrations come from a rule of ours, which turns a gas's rigid motions into soft vibrations and is fitted to calculated ones, so their prefactors are only typical ones. On 919 calculated states, most of them outside that fit, it misses the free energy's thermal part by 12% on average (about 13-fold in a rate at 280 °C), and by far more with bulky ligands, so it's shifted to match a like calculated state where there is one. Every site is taken to cover 0.2 nm², to match the calculated one, to ignore its neighbours and to trap each molecule that strikes it while it's empty. Desorption follows from that by detailed balance. “At once” marks a constant over kT/h, about 10¹³ s⁻¹, where this theory fails and no spread is given. A reaction's rate is how fast an unreacted site is converted for good, if that were its only reaction. A product can fall back until its by-product leaves, or until a further step uses it up, which is assumed to take a second. Only the time that a site spends unreacted is counted, so a rate can exceed that step's. A reaction with no barrier, whose product lies below the bound molecule, is taken straight from the gas, with no wait as that molecule, so its rate is an upper limit. A layer's group that leaves as a molecule counts as lost only once it's in the gas. The rate includes the wait for a molecule, so it can't exceed the collisions, and methods that all reach that limit may still differ on the barrier. Tunnelling, other conformers and a weakly bound molecule's free gliding are left out, so the spread isn't the whole error. These are single steps on an ideal face, and not rates of growth.", "celsius": [150, 250, 350], "pressures_Pa": {"precursor": 10, "inhibitor": 100, "co-reactant": 100}}, "surfaces": {"oxidised Ru": {"is": "a disordered RuO₂ layer on Ru(0001), with 3.8 OH per nm² (a model of ruthenium's native oxide)", "note": "This is one patch of 1.6 nm², whose sites differ from each other and from other patches', and it has many forms of much the same energy. Its thickness and oxygen content were set, and not calculated. In r²SCAN+rVV10 some of its Ru have weak moments, which weren't checked against a measurement.", "work_function_eV": {"r²SCAN+rVV10": 5.54}}, "SiO₂": {"is": "amorphous SiO₂ with 4.1 OH per nm²", "note": "This is one patch of 1.5 nm² of one glass, whose sites differ from each other and from other patches'. It has strained small rings, and hollows about 5 Å deep.", "slab's_band_edges_from_the_vacuum_eV": {"r²SCAN+rVV10": {"highest_filled": -8.15, "lowest_empty": -1.93}, "HSE06-D3(BJ)": {"highest_filled": -9.09, "lowest_empty": -1.75}}}}, "precursor_on_the_clean_surfaces": {"SiO₂": {"cell": "1.45 nm², 101 atoms before the gas, 1×1 k-points and 540 eV", "whole_molecule": {"held_by": "2 bonds between its Hf and the face's O and 2 hydrogen bonds between its Cl and the face's H", "shortest_distances_Å": {"its Hf to the face's O": 2.32, "its Cl to the face's H": 2.36}, "its_most_stretched_bond": "Hf–Cl, by 6%", "bader_charge_of_the_bound_molecule_e": -0.04, "binding_energy_eV": {"r²SCAN+rVV10": -1.32, "rev-vdW-DF2": -1.03, "optB88-vdW": -1.28, "HSE06-D3(BJ)": -1.36, "ωB97M-V": -1.44, "spread": "0.41 eV (31%)"}, "vibrations": "calculated", "desorption": {"log10_prefactor_per_second_at_250_C": 17.4, "log10_rate_constant_per_second": {"r²SCAN+rVV10": [3.0, 5.7, 7.6], "rev-vdW-DF2": [6.4, 8.5, 9.9], "optB88-vdW": [3.5, 6.2, 8.0], "HSE06-D3(BJ)": [2.5, 5.4, 7.3], "ωB97M-V": [1.6, 4.6, 6.7], "spread": [4.8, 3.9]}}}, "fastest_reaction_by_r²SCAN+rVV10_at_250_C": {"equation": "O–H* + HfCl₄ → O–HfCl₃* + HCl", "sort": "exchange of its Cl with the face's O–H", "lengths_at_its_top_Å": {"O–H, parting": 1.39, "H–Cl, forming": 1.43, "Hf–O, forming": 2.1}, "reaction_energy_with_the_by_product_in_the_gas_eV": {"r²SCAN+rVV10": -0.56, "rev-vdW-DF2": -0.43, "optB88-vdW": -0.59, "HSE06-D3(BJ)": -0.66, "ωB97M-V": -0.67, "spread": "0.24 eV (43%)"}, "desorption_barrier_of_the_by_product_eV": {"r²SCAN+rVV10": 0.5, "rev-vdW-DF2": 0.4, "optB88-vdW": 0.49, "HSE06-D3(BJ)": 0.43, "ωB97M-V": 0.49, "spread": "0.10 eV (20%)"}, "vibrations": "calculated", "log10_prefactor_per_second_at_250_C": 12.5}}}, "inhibitor_on_the_clean_surfaces": {"oxidised Ru": {"cell": "1.57 nm², 132 atoms before the gas, 1×1 k-points and 540 eV", "whole_molecule": {"held_by": "1 bond between its N and the face's Ru and 2 hydrogen bonds between its H and the face's O", "shortest_distances_Å": {"its N to the face's Ru": 2.12, "its H to the face's O": 1.83}, "its_most_stretched_bond": "N–C, by 3%", "bader_charge_of_the_bound_molecule_e": 0.29, "binding_energy_eV": {"r²SCAN+rVV10": -1.9, "rev-vdW-DF2": -1.52, "optB88-vdW": -1.77, "spread": "0.38 eV (20%)"}, "vibrations": "calculated", "desorption": {"log10_prefactor_per_second_at_250_C": 18.4, "log10_rate_constant_per_second": {"r²SCAN+rVV10": [-2.7, 1.4, 4.1], "rev-vdW-DF2": [1.8, 5.0, 7.1], "optB88-vdW": [-1.2, 2.5, 5.1], "spread": [4.5, 3.6, 3.0]}}}, "fastest_reaction_by_r²SCAN+rVV10_at_250_C": {"equation": "OH* + aniline → NHPh* + H₂O", "sort": "condensation of its N–H with the face's O–H group", "desorption_barrier_of_the_by_product_eV": {"r²SCAN+rVV10": 0.97, "rev-vdW-DF2": 0.82, "optB88-vdW": 0.84, "spread": "0.15 eV (15%)"}, "vibrations": "calculated", "notes_on_the_results": {"doubts": ["Its energy rises all the way to its products, with no transition state.", "A path with a saddle 0.39 eV lower was passed over, for its poorer product or its other stages."]}}, "other_reactions": [{"equation": "aniline → NHPh* + H*, by N–H scission", "no_result": "DFT followed it, but its top, its product or its rate was unsound, so its values are left out. As calculated it wasn't clearly faster than those that are given, though it might be."}]}, "SiO₂": {"cell": "1.45 nm², 101 atoms before the gas, 1×1 k-points and 540 eV", "whole_molecule": {"held_by": "1 hydrogen bond between its N and the face's H", "shortest_distances_Å": {"its N to the face's H": 1.73}, "bader_charge_of_the_bound_molecule_e": 0.11, "binding_energy_eV": {"r²SCAN+rVV10": -1.13, "rev-vdW-DF2": -1.03, "optB88-vdW": -1.3, "HSE06-D3(BJ)": -1.16, "ωB97M-V": -1.17, "spread": "0.27 eV (24%)"}, "vibrations": "calculated", "desorption": {"log10_prefactor_per_second_at_250_C": 17.4, "log10_rate_constant_per_second": {"r²SCAN+rVV10": [5.1, 7.5, 9.0], "rev-vdW-DF2": [6.3, 8.5, 9.9], "optB88-vdW": [3.1, 5.8, 7.7], "HSE06-D3(BJ)": [4.7, 7.2, 8.8], "ωB97M-V": [4.7, 7.1, 8.7], "spread": [2.7]}}}, "fastest_reaction_by_r²SCAN+rVV10_at_250_C": {"equation": "OH* + aniline → NHPh* + H₂O", "doubts": ["Some of these results are doubtful; see the notes after them."], "sort": "condensation of its N–H with the face's O–H group", "lengths_at_its_top_Å": {"N–H, parting": 1.34, "O–H, parting": 1.34, "Si–N, forming": 1.85, "H–O, forming": 1.18}, "desorption_barrier_of_the_by_product_eV": {"r²SCAN+rVV10": 0.5, "rev-vdW-DF2": 0.38, "optB88-vdW": 0.46, "HSE06-D3(BJ)": 0.39, "ωB97M-V": 0.47, "spread": "0.12 eV (24%)"}, "vibrations": "calculated", "log10_prefactor_per_second_at_250_C": 11.8, "notes_on_the_results": {"doubts": ["An approximate top stands in for its transition state, so its rate is rough.", "Its top is a saddle that a separate search of ours found, and wasn't converged again here."]}}, "other_reactions": [{"equation": "aniline → NHPh* + H*, by N–H scission, opening one of the face's Si–O bonds", "r²SCAN+rVV10": {"reaction_energy_eV": -0.46}, "notes_on_the_results": {"doubts": ["At 250 °C its product mostly falls back."]}}]}}, "inhibitor_layers": {"oxidised Ru": {"form": "a layer of C₆H₆N from aniline, held by N–Ru bonds, in place of some of the face's OH (aniline + OH* → C₆H₆N* + H₂O)", "doubts": ["Some of these results are doubtful; see the notes after them."], "molecules_in_the_cell": 6, "molecules_per_nm2": 3.8, "height_Å": 4.5, "bonds_to_the_face": {"N–Ru": {"for_each_molecule": 1.8, "mean_Å": 2.09}}, "hydrogen_bonds": {"its N–H to the face's O": {"for_each_molecule": 0.3, "mean_Å": 2.11}}, "share_of_the_face_hidden_from_above": 0.87, "widest_opening_from_above_Å": 1.6, "widest_opening_with_one_missing_Å": 3.6, "energy_of_adding_the_first_eV": {"r²SCAN+rVV10": -0.81, "rev-vdW-DF2": -0.76, "optB88-vdW": -0.82, "spread": "0.06 eV (7%)"}, "loss_by_H₂O": {"equation": "C₆H₆N* + H₂O → aniline + OH*", "doubts": ["Some of these results are doubtful; see the notes after them."], "reaction_energy_with_the_by_product_in_the_gas_eV": {"r²SCAN+rVV10": 0.74, "rev-vdW-DF2": 0.86, "optB88-vdW": 0.97, "spread": "0.23 eV (31%)"}, "vibrations": "calculated", "log10_rate_per_molecule_per_second": {"r²SCAN+rVV10": [-4.4, -0.3, 1.0], "rev-vdW-DF2": [-1.4, -0.8], "optB88-vdW": [-5.1, -1.0]}, "notes_on_the_results": {"doubts": ["A stretch of its way has no located saddle, and a higher one may lie there.", "The energy of C₆H₆N* + H₂O → aniline + OH* with its by-product in the gas is that of the settled product, which is taken to form as that leaves. No barrier to its settling was searched for, so the rate is an upper limit.", "This is of H₂O's binding. The program warned of the electronic state or energy of the bound molecule (changed spin)."]}}, "notes_on_the_results": {"doubts": ["Its first molecule's energy is -0.81 eV in r²SCAN+rVV10, where the separate calculation of its reactions on the clean face gave -0.07, at another site or in another pose or cell.", "The layer with a hole lies 0.3 eV above the best packing of as many molecules, and one of its face's atoms is 1.0 Å from its place on the clean face. So the hole may be more reactive than a site that was never filled.", "The program warned of the cell with 5 molecules (changed spin)."]}}, "SiO₂": {"form": "a layer of C₆H₆N from aniline, held by N–Si bonds, in place of some of the face's OH (aniline + OH* → C₆H₆N* + H₂O)", "molecules_in_the_cell": 5, "molecules_per_nm2": 3.4, "height_Å": 3.9, "bonds_to_the_face": {"N–Si": {"mean_Å": 1.7}}, "hydrogen_bonds": {"the face's O–H to its N": {"for_each_molecule": 0.2, "mean_Å": 1.78}, "its N–H to the face's O": {"for_each_molecule": 0.2, "mean_Å": 2.17}}, "share_of_the_face_hidden_from_above": 0.81, "widest_opening_with_one_missing_Å": 4.3, "energy_of_adding_the_first_eV": {"r²SCAN+rVV10": 0.11, "rev-vdW-DF2": 0.12, "optB88-vdW": -0.07, "HSE06-D3(BJ)": -0.05, "ωB97M-V": 0.0, "spread": "0.19 eV (173%)"}, "notes_on_the_results": {"doubts": ["By r²SCAN+rVV10 this form wouldn't be taken up in 100 s at 100 Pa and then stay for a second, between 100 and 300 °C, so the layer may not form.", "At 200 °C, with the inhibitor at 100 Pa and what it gives off at 0.1 Pa, this layer's free energy is about 0.4 eV a cell above that of a layer of 1 molecule, by r²SCAN+rVV10 and a lone molecule's thermal terms. So it would fill only with more of the inhibitor, or less of that gas."]}}}, "precursor_on_a_full_layer": {"oxidised Ru": {"note": "These take the layer as given, though r²SCAN+rVV10 doesn't show it to stay at 150 °C.", "cell": "1.57 nm², with 198 atoms in the slab and its layer, 1×1 k-points and a cutoff of 540 eV", "not_searched": ["The layer leaves no site for exchange of its Cl with the face's O–H."], "whole_molecule": {"held_by": "bonding of its Hf to an inhibitor's C", "shortest_distances_Å": {"its Hf to an inhibitor's C": 2.77}, "height_of_its_Hf_above_the_undisturbed_layer's_highest_heavy_atom_Å": 0.6, "bader_charge_of_the_bound_molecule_e": -0.08, "binding_energy_eV": {"r²SCAN+rVV10": -0.53, "rev-vdW-DF2": -0.36, "optB88-vdW": -0.57, "spread": "0.21 eV (40%)"}, "vibrations": "estimated", "desorption": {"log10_rate_constant_per_second": {"r²SCAN+rVV10": ["at once", "at once", "at once"], "rev-vdW-DF2": ["at once", "at once", "at once"], "optB88-vdW": [12.9, "at once", "at once"]}}}}, "SiO₂": "It wasn't calculated, since this layer isn't shown to stay at any of these temperatures, by any of the methods."}, "precursor_on_a_layer_with_one_molecule_missing": {"oxidised Ru": {"note": "These take the layer as given, though r²SCAN+rVV10 doesn't show it to stay at 150 °C.", "cell": "1.57 nm², with 187 atoms in the slab and its layer, 1×1 k-points and a cutoff of 540 eV", "doubts": ["Some of these results are doubtful; see the notes after them."], "not_searched": ["No further reaction was searched, since in the learned potential the precursor reacts freely with the face itself."], "whole_molecule": {"held_by": "bonding of its Hf to the face's O and hydrogen bonding of its Cl to an inhibitor's H", "shortest_distances_Å": {"its Cl to an inhibitor's H": 2.45, "its Hf to the face's O": 2.05}, "height_of_its_Hf_above_the_undisturbed_layer's_highest_heavy_atom_Å": -2.6, "bader_charge_of_the_bound_molecule_e": -0.13, "binding_energy_eV": {"r²SCAN+rVV10": -1.59, "rev-vdW-DF2": -1.19, "optB88-vdW": -1.53, "spread": "0.40 eV (25%)"}, "vibrations": "estimated", "desorption": {"log10_prefactor_per_second_at_250_C": 18.7, "log10_rate_constant_per_second": {"r²SCAN+rVV10": [0.8, 4.2, 6.6], "rev-vdW-DF2": [5.6, 8.1, 9.8], "optB88-vdW": [1.5, 4.8, 7.0], "spread": [4.8, 3.9]}}}, "fastest_reaction_by_r²SCAN+rVV10_at_250_C": {"equation": "HfCl₄ → HfCl₃* + Cl*", "doubts": ["Some of these results are doubtful; see the notes after them."], "sort": "scission of its Hf–Cl bond", "reaction_energy_eV": {"r²SCAN+rVV10": -2.9, "rev-vdW-DF2": -2.41, "optB88-vdW": -2.81, "spread": "0.49 eV (17%)"}, "vibrations": "from the clean face and estimated", "notes_on_the_results": {"doubts": ["No barrier was found on the path to its product, so its rate is an upper limit.", "That nothing hinders its way from the gas is the learned potential's finding alone.", "Other bonds changed too, or an inhibitor was pushed up, and the energies include that."]}}, "notes_on_the_results": {"doubts": ["Other bonds changed too, or an inhibitor was pushed up, and the energies include that."]}}, "SiO₂": "It wasn't calculated, since this layer isn't shown to stay at any of these temperatures, by any of the methods."}, "run_times": {"about": "Measured hours of all the calculations that this pair draws on, most of which other records share. A card is a GPU.", "programs": ["dft", "dft", "PET-MAD-S 1.6.0", "PET-OMat-S 1.0.0", "dft-python", "dft-python", "simple-dftd3 1.7"], "r²SCAN+rVV10": {"core_hours": 2904.61, "card_hours": 4.31}, "rev-vdW-DF2": {"core_hours": 368.62}, "optB88-vdW": {"core_hours": 428.67}, "HSE06-D3(BJ)": {"core_hours": 2.75, "card_hours": 0.1}, "ωB97M-V": {"core_hours": 6.97, "card_hours": 0.2}, "searches, and other runs": {"core_hours": 1518.92, "card_hours": 0.19}}}